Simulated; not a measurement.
{"formula": "Ti2Co3Si2", "space_group": "R3m", "property": "magnetic moments under pressure", "method": {"name": "r²SCAN, from cells of slightly less and more volume with the shape and atoms relaxed, at 0 K", "program": "dft", "known_error": "In our tests of r²SCAN on three strongly magnetic metals, the net moment's fall with pressure was within 12% of the measured one in two of them, but three times too small in YFe₂, and in 29 crystals whose d ln m/d ln V was 1 or more, another meta-GGA found no magnetic order in half, and typically differed by a factor of two in the rest."}, "notes": ["The remaining notes are on the crystal's structure and ground state.", "r²SCAN puts the magnetic metals Cr, Fe and Co too low in energy beside many of their compounds, so one that has been made can seem unstable, most of all where that element is among its competing phases.", "r²SCAN can give a metal moments that are too large, or that the real one lacks, and can choose the wrong order."], "caution": "The crystal's structure or ground state is in some doubt; see the notes after the results.", "values": {"log_moment_slope_with_log_volume": 2.18, "hydrostatic_bulk_modulus_GPa": 199}, "structure": {"cell": {"a": 3.96, "c": 19.391}, "sites": [["Ti", "3a", 0, 0, 0], ["Ti", "3a", 0, 0, 0.488], ["Co", "3a", 0, 0, 0.1216], ["Co", "3a", 0, 0, 0.6166], ["Co", "3a", 0, 0, 0.8717], ["Si", "3a", 0, 0, 0.2473], ["Si", "3a", 0, 0, 0.7425]], "relaxed_in": "r²SCAN", "starting_structure": "a guess, made by putting other elements into another crystal's structure, and relaxing or resizing it with learned potentials"}, "ground_state": {"method": "r²SCAN", "program": "dft", "energy_above_hull_meV_per_atom": 48, "magnetic_order": "ferromagnetic", "kind_of_order_is_decided_in_this_method": false}, "notes_on_the_results": {"notes": ["With 2% less and more volume (steps of 0.02 in ln V), and the shape and atoms relaxed, in the same magnetic order, the pressure changes by +4.17 and −3.81 GPa, which is a bulk modulus of 199 GPa. Each 1% of volume changes a by 0.32% and c by 0.35%.", "The integral of the spin density's size, which is 0.29 μB per atom, changes by −4.19% when squeezed and by +4.51% when stretched, so d ln m/d ln V is 2.18. The net moment doesn't change.", "The remaining notes are on the crystal's structure and ground state.", "The magnetic order is undecided, since the lowest states are too close to rank with confidence."]}, "run_times": {"this_property": ["r²SCAN relaxation in a fixed cell, 5 runs (7 atoms, 1,323 k-points, spin-polarised): from 20 s (3 steps) to 85 s (4 steps) on 16 vCPUs, summing to 3.8 min."]}}